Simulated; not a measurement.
{"formula": "Zn2WMoN4", "space_group": "P-6m2", "property": "piezoelectric response", "method": {"name": "r²SCAN, from the Berry phases and stresses of strained cells, the Born charges and the vibrations at Γ, at 0 K", "program": "dft", "known_error": "In our tests of r²SCAN on three crystals like wurtzite, d₃₃ was 2 to 20% from the measured one, and a soft crystal's coefficients, or those whose electrons' and atoms' parts largely cancel, can be much further off."}, "notes": ["The coefficients are the independent ones of one domain, in Voigt's notation, with x along a and y in the plane of a and b. e is for a held strain, and d for a free crystal. Both change sign in the inverted crystal.", "The values leave out spin–orbit coupling."], "caution": "The crystal's structure or ground state is in some doubt; see the notes after the results.", "structure": {"cell": {"a": 2.904, "c": 10.731}, "sites": [["Zn", "2g", 0, 0, 0.2511], ["W", "1c", "1/3", "2/3", 0], ["Mo", "1f", "2/3", "1/3", 0.5], ["N", "2h", "1/3", "2/3", 0.3797], ["N", "2i", "2/3", "1/3", 0.1209]], "relaxed_in": "r²SCAN", "starting_structure": "a calculated one from the Open Quantum Materials Database"}, "values": {"largest_longitudinal_e_C_per_m2": 0.33, "largest_longitudinal_d_pC_per_N": 0.9, "largest_shear_d_pC_per_N": 1.8, "size_of_hydrostatic_d_pC_per_N": 0.0, "largest_longitudinal_g_mV_m_per_N": 2.9, "largest_thickness_coupling_k2_percent": 0.1, "largest_shear_thickness_coupling_k2_percent": 0.2, "largest_clamped_film_e31f_C_per_m2": 0.45, "largest_harvesting_figure_GPa": 0.62, "e_C_per_m2": {"e22": 0.33}, "d_pC_per_N": {"d22": 0.9}, "elastic_constants_GPa": {"C11": 559, "C12": 206, "C13": 130, "C33": 508, "C44": 66.3}}, "ground_state": {"method": "r²SCAN", "program": "dft", "energy_above_hull_meV_per_atom": 51, "magnetic_order": "none"}, "notes_on_the_results": {"notes": ["The longitudinal e is largest in size along the lattice's [1 −1 0], at +0.33 C/m². Of that, +0.10 comes from the electrons with the atoms held, and +0.23 from the atoms' shifts, to which the vibration at 61 cm⁻¹ (44% W, 32% Mo and 16% N, by kinetic energy) gives +0.21.", "A plate's most nearly longitudinal thickness vibration has a coupling k² of up to 0.1%, with the plate's normal along the lattice's [1 −1 0]. Along it, the static permittivity with the cell held is 36.1, and the stiffness against stretching is 559 GPa. A shear thickness vibration's k² is up to 0.2%, with the normal along a. Its motion is along (x, y, z) = (0.00, 1.00, 0.00), with an e of 0.33 C/m² in size and a stiffness at zero field of 177 GPa. The static permittivity along that normal is 36.1.", "In a film that its substrate holds in the plane, the transverse coefficient e₃₁,f, which is the charge on its faces for a stretch in the plane, is up to 0.45 C/m² in size, with the film's normal along the lattice's [1 −1 0]. With that normal, e₃₁,f is −0.45 C/m² for a stretch along (x, y, z) = (0.50, 0.87, 0.00), against −0.08 for one across that. Of the −0.45, −0.14 comes from the electrons with the atoms held, and −0.31 from the atoms' shifts, to which the vibration at 61 cm⁻¹ (44% W, 32% Mo and 16% N, by kinetic energy) gives −0.29. The harvesting figure e₃₁,f²/ε is up to 0.62 GPa, with the normal along the lattice's [1 −1 0], where the film's relative permittivity is 36.1.", "In size, the largest longitudinal d is 0.9 pC/N, along the lattice's [1 −1 0]. The largest voltage coefficient g of a plate with electrodes on its faces, which is d over the free crystal's permittivity, both along its normal, is 2.9 mV m/N, along the lattice's [1 −1 0]. The largest shear coefficient of any cut is 1.8 pC/N in size, with the field along a, and the shear in a plane that contains the field. The crystal isn't polar, so an equal pressure on all sides gives no polarisation.", "The remaining notes are on the crystal's structure and ground state.", "In r²SCAN, a gap as narrow as this crystal's is often half the real one, or less."]}, "run_times": {"this_property": ["r²SCAN DFPT Γ-point phonons, permittivity and Born charges with their ground state (8 atoms, 243 k-points, further k-points of its own for the field's response): 23 s on 16 vCPUs (Intel Xeon).", "r²SCAN single point with Berry-phase polarisation, 5 runs (8 atoms, 432 k-points): 9 to 19 s each on 4 vCPUs (Intel Xeon), summing to 65 s.", "Together these used 10 vCPU-minutes."]}}